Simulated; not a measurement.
{"formula": "Ni2Rh3Pt", "space_group": "C2/m", "property": "plasma frequency and Fermi velocity", "method": {"name": "r²SCAN", "program": "The DFT code and BoltzTraP2 26.3.1", "known_error": "In our tests on 28 metals, its plasma frequencies missed the measured ones by 13% in the median and were mostly too high, most of all in the magnets Fe and FeSn, at 1.7 and 2.6 times the measured."}, "notes": ["These are the figures of the magnetic order that is given, and can change much with that order.", "The remaining notes are on the crystal's structure and ground state.", "The magnetic orders were compared without spin–orbit coupling, which is strong on Rh, and can change which is lowest.", "r²SCAN can give a metal moments that are too large, or that the real one lacks, and can choose the wrong order."], "caution": "Some of these results are doubtful; see the notes after them.", "values": {"plasma_frequency_eV": null, "rms_fermi_velocity_1e5_m_per_s": null, "resistivity_times_mean_free_path_1e-16_ohm_m2": null, "spin_polarisation_of_current_percent": null}, "structure": {"cell": {"a": 11.298, "b": 3.736, "c": 8.372, "beta": 116.47}, "sites": [["Ni", "4i", 0.0439, 0, 0.3755], ["Ni", "4i", 0.2913, 0, 0.6227], ["Rh", "4i", 0.1242, 0, 0.131], ["Rh", "4i", 0.2088, 0, 0.8748], ["Rh", "4i", 0.4618, 0, 0.1306], ["Pt", "4i", 0.3735, 0, 0.3838]], "relaxed_in": "r²SCAN", "starting_structure": "a calculated one from the Alexandria database"}, "ground_state": {"method": "r²SCAN", "program": "dft", "energy_above_hull_meV_per_atom": 45, "magnetic_order": "ferromagnetic"}, "notes_on_the_results": {"notes": ["The sums over the Fermi surface are at 300 K, without spin–orbit coupling. The plasma frequency is Drude's, unscreened. All electrons are taken to have one mean free path λ, which isn't calculated. Correlations that make electrons heavier are left out. The figures below failed a check, so they are only a guide, and aren't given as values.", "The plasma frequency is 4.94 eV along b, 4.92 at 18° from a and 4.50 at 18° from the normal to the ab plane, with a root mean square of 4.79. The root-mean-square velocity is 3.15 × 10⁵ m/s.", "The resistivity times λ is 7.05 × 10⁻¹⁶ Ω m² along b, 7.30 at 2° from a and 8.81 at 2° from the normal to the ab plane, with a harmonic mean of 7.65.", "The mean plasma frequency is 3.09 eV for the majority spin and 3.66 eV for the minority spin, which add in squares. In these sums the two spins have 0.46 and 0.70 states per eV and atom, with root-mean-square velocities of 3.24 and 3.09 × 10⁵ m/s. With one relaxation time, the current's spin polarisation is 17%, in favour of the minority spin.", "These figures aren't quite converged: between the two densest k-meshes that were used, the lowest, the middle and the highest plasma frequency differ by 0.14, 0.21 and 0.28 eV, and their root mean square by 4%.", "These figures fail our check of the slopes at some points, where the interpolated ones are about 8% too shallow."]}, "run_times": {"this_property": ["r²SCAN single point with band energies, 46 runs (12 atoms, 640 k-points, spin-polarised): from 30 s (bands at 321 k-points) to 3.4 min (bands at 330 k-points) on 16 vCPUs, summing to 47 min.", "BoltzTraP2, band interpolation and Boltzmann transport, 4 runs (12 atoms): from 9 s (25 bands, 144 irreducible k-points) to 66 s (28 bands, 2,886 irreducible k-points) on 4 vCPUs, summing to 1.8 min.", "BoltzTraP2, band interpolation and Boltzmann transport (12 atoms, 28 bands, 8,588 irreducible k-points): 4.8 min on 32 vCPUs (AMD EPYC).", "Together these used 15 vCPU-hours."]}}